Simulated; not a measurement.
{"formula": "Ta5W3", "space_group": "P4/mmm", "property": "shifts of the vibrations at Γ with pressure", "method": {"name": "harmonic modes at Γ, from force constants by perturbation theory in r²SCAN, in cells with 2% less and more volume, with the shape and atoms relaxed", "program": "The DFT code, with our own scripts for the modes and their slopes", "known_error": "In our only test on a metal, Sb, the slope was nearly twice the measured one, while in 14 insulators without moments, half of 62 measured slopes, all under 10 cm⁻¹ per GPa, were met within 0.4."}, "notes": ["A Grüneisen parameter is −d ln ν/d ln V, and a slope is that times the frequency over the bulk modulus, both at zero pressure and 0 K.", "Under 50 cm⁻¹ neither a Grüneisen parameter nor a slope counts as a value, since a small error in the forces can change them much.", "In our tests, two codes' Grüneisen parameters differed by up to 0.15 for lines above 170 cm⁻¹, and mostly by up to 0.4 for those from 90 to 150, and none under 90 was compared. For a line near 90 cm⁻¹ that pressure softens fast, they were −5.9 and −4.4.", "In our tests on 20 non-magnetic metals in r²SCAN, 1.5 times the k-points along each axis changed the highest line's Grüneisen parameter by 3% or less in 18, and by 10 and 14% in the other two.", "The k-points can move a metal's low modes far: in our tests a denser mesh raised one by half in one metal, and made a large imaginary one real in another.", "The values leave out spin–orbit coupling."], "caution": "Some of these results are doubtful; see the notes after them.", "values": {"highest_mode_slope_cm-1_per_GPa": 1.5, "highest_mode_gruneisen_parameter": 1.83, "least_gruneisen_parameter_of_modes_from_50_cm-1": 1.45, "modes": [{"frequency_cm-1": 35, "symmetry": "Eg", "allowed_in": "Raman", "gruneisen_parameter": null, "slope_cm-1_per_GPa": null, "kinetic_energy_and_motion": "Ta 83%, W 17%"}, {"frequency_cm-1": 48, "symmetry": "Eu", "allowed_in": "infrared", "gruneisen_parameter": null, "slope_cm-1_per_GPa": null, "kinetic_energy_and_motion": "Ta 55%, W 45%"}, {"frequency_cm-1": 103, "symmetry": "A2u", "allowed_in": "infrared", "gruneisen_parameter": 1.9, "slope_cm-1_per_GPa": 0.8, "kinetic_energy_and_motion": "W 56%, Ta 44%"}, {"frequency_cm-1": 110, "symmetry": "Eu", "allowed_in": "infrared", "gruneisen_parameter": 1.7, "slope_cm-1_per_GPa": 0.8, "kinetic_energy_and_motion": "Ta 72%, W 28%"}, {"frequency_cm-1": 112, "symmetry": "Eg", "allowed_in": "Raman", "gruneisen_parameter": 1.6, "slope_cm-1_per_GPa": 0.7, "kinetic_energy_and_motion": "W 52%, Ta 48%"}, {"frequency_cm-1": 115, "symmetry": "A1g", "allowed_in": "Raman", "gruneisen_parameter": 1.5, "slope_cm-1_per_GPa": 0.7, "kinetic_energy_and_motion": "Ta 69%, W 31%"}, {"frequency_cm-1": 170, "symmetry": "Eg", "allowed_in": "Raman", "gruneisen_parameter": 1.83, "slope_cm-1_per_GPa": 1.3, "kinetic_energy_and_motion": "Ta 69%, W 31%"}, {"frequency_cm-1": 171, "symmetry": "A2u", "allowed_in": "infrared", "gruneisen_parameter": 1.59, "slope_cm-1_per_GPa": 1.1, "kinetic_energy_and_motion": "W 63%, Ta 37%"}, {"frequency_cm-1": 173, "symmetry": "A1g", "allowed_in": "Raman", "gruneisen_parameter": 1.57, "slope_cm-1_per_GPa": 1.1, "kinetic_energy_and_motion": "Ta 96%"}, {"frequency_cm-1": 175, "symmetry": "Eu", "allowed_in": "infrared", "gruneisen_parameter": 1.79, "slope_cm-1_per_GPa": 1.3, "kinetic_energy_and_motion": "Ta 50%, W 50%"}, {"frequency_cm-1": 180, "symmetry": "A1g", "allowed_in": "Raman", "gruneisen_parameter": 1.45, "slope_cm-1_per_GPa": 1.1, "kinetic_energy_and_motion": "W 66%, Ta 34%"}, {"frequency_cm-1": 182, "symmetry": "A2u", "allowed_in": "infrared", "gruneisen_parameter": 1.76, "slope_cm-1_per_GPa": 1.4, "kinetic_energy_and_motion": "Ta 93%"}, {"frequency_cm-1": 184, "symmetry": "A2u", "allowed_in": "infrared", "gruneisen_parameter": 1.86, "slope_cm-1_per_GPa": 1.4, "kinetic_energy_and_motion": "Ta 64%, W 36%"}, {"frequency_cm-1": 191, "symmetry": "Eu", "allowed_in": "infrared", "gruneisen_parameter": 1.83, "slope_cm-1_per_GPa": 1.5, "kinetic_energy_and_motion": "Ta 61%, W 39%"}], "bulk_modulus_GPa": 238, "percent_change_of_axes_for_1_percent_of_volume": {"a": 0.33, "c": 0.34}}, "structure": {"cell": {"a": 3.244, "c": 13.003}, "sites": [["Ta", "1a", 0, 0, 0], ["Ta", "2g", 0, 0, 0.244], ["Ta", "2h", 0.5, 0.5, 0.3788], ["W", "1b", 0, 0, 0.5], ["W", "2h", 0.5, 0.5, 0.1248]], "relaxed_in": "r²SCAN", "starting_structure": "a calculated one from the Open Quantum Materials Database"}, "ground_state": {"method": "r²SCAN", "program": "dft", "energy_above_hull_meV_per_atom": 2, "magnetic_order": "none"}, "notes_on_the_results": {"notes": ["If it's really a metal, free electrons largely hide the infrared lines.", "A separate calculation of its harmonic spectrum, by frozen waves, found no imaginary mode at its own wavevectors."]}, "run_times": {"this_property": ["r²SCAN relaxation in a fixed cell, 5 runs (8 atoms, 676 k-points): from 11 s (2 steps) to 31 s (4 steps) on 16 vCPUs (Intel Xeon), summing to 81 s.", "r²SCAN DFPT Γ-point phonons with their ground state, 3 runs (8 atoms, 676 k-points): 2.4 to 4.7 min each on 16 vCPUs, summing to 9.6 min.", "Together these used 2.9 vCPU-hours."]}}